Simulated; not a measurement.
{"formula": "K3MnH5", "space_group": "I4/mcm", "property": "electronic permittivity and Born charges", "method": {"name": "HSE06 perturbation theory, with the ions held, on the structure from r²SCAN, in its magnetic order", "program": "dft", "known_error": "In our tests of HSE06 on 15 magnetic insulators, beside four in which it gave no value or didn't finish, the electronic permittivity was typically 6% from the measured one, and no crystal's mean error was much over 10%, except in two compounds of Eu, whose values were 20 and 51% too high."}, "notes": ["The indices and the reflectance, at normal incidence, hold well below the gap and above the vibrations, and the polarisability is by Clausius and Mossotti's relation. A single permittivity is a mean over directions, and the single index and the reflectance follow from the mean electronic permittivity. The principal indices are listed lowest first, and the birefringence is their spread.", "Tensors have x along a and y in the plane of a and b, and a Born tensor is that of the atom at its site's listed position, with a row for each direction of the field. An element's sites are numbered in the structure's order.", "The structure's stability wasn't tested in HSE06.", "The remaining notes are on the crystal's structure and ground state.", "r²SCAN can choose the wrong magnetic order, or give one to a crystal that really has none."], "caution": "The crystal's structure or ground state is in some doubt; see the notes after the results.", "values": {"electronic_permittivity": 2.84, "refractive_index": 1.69, "principal_refractive_indices": [1.683, 1.683, 1.693], "birefringence": 0.011, "reflectance_below_the_gap": 0.065, "electronic_polarisability_Å3_per_formula_unit": 15.0, "electronic_permittivity_tensor": [[2.83, 0, 0], [0, 2.83, 0], [0, 0, 2.87]], "born_charges_e": [{"site": "K1", "mean": 1.09, "tensor": [[1.15, 0, 0], [0, 1.15, 0], [0, 0, 0.99]]}, {"site": "K2", "mean": 1.03, "tensor": [[0.99, 0.06, 0], [0.06, 0.99, 0], [0, 0, 1.11]]}, {"site": "Mn", "mean": 0.87, "tensor": [[0.81, 0, 0], [0, 0.81, 0], [0, 0, 0.98]]}, {"site": "H1", "mean": -1.0, "tensor": [[-0.98, 0.05, 0], [-0.05, -0.98, 0], [0, 0, -1.04]]}, {"site": "H2", "mean": -0.76, "tensor": [[-0.74, -0.13, -0.13], [-0.13, -0.74, -0.13], [-0.15, -0.15, -0.79]]}]}, "structure": {"cell": {"a": 7.532, "c": 11.615}, "sites": [["K", "4a", 0, 0, 0.25], ["K", "8h", 0.182, 0.682, 0], ["Mn", "4b", 0, 0.5, 0.25], ["H", "4c", 0, 0, 0], ["H", "16l", 0.1297, 0.6297, 0.3434]], "relaxed_in": "r²SCAN", "starting_structure": "a calculated one from the Materials Project"}, "ground_state": {"method": "r²SCAN", "program": "dft", "energy_above_hull_meV_per_atom": 0, "magnetic_order": "antiferromagnetic"}, "notes_on_the_results": {"notes": ["The remaining notes are on the crystal's structure and ground state.", "Without a U, the gap in r²SCAN of a compound with moments on an open d shell can be several times too narrow."]}, "run_times": {"this_property": ["HSE06 single point (18 atoms, 2×2×2 k-mesh, spin-polarised): 14 s on 16 vCPUs (AMD EPYC).", "HSE06 DFPT permittivity and Born charges with their ground state (18 atoms, 2×2×2 k-mesh, further k-points of its own for the field's response, spin-polarised): 1.8 min on 16 vCPUs (AMD EPYC).", "Together these used 32 vCPU-minutes."]}}